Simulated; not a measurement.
{"formula": "PbCrO4", "space_group": "P2_1/c", "property": "relaxed structure and ground state", "method": {"name": "revPBE+D3", "program": "dft", "in_general": "The crystal is relaxed with density functional theory in a plane-wave PAW code, using revPBE+D3, with spin. That is revPBE, a GGA functional, with the D3(BJ) correction for dispersion forces. DFT starts from a learned potential's guess (PET-MAD or PET-OMat) where that lies near the starting structure, and from the starting structure too where the guess goes far. A few collinear magnetic orders are tried wherever a moment survives, and the relaxation keeps the starting symmetry unless such an order lowers it. All this is at 0 K, for perfectly ordered crystals, without zero-point energy, spin–orbit coupling or a Hubbard U.", "caveats": ["Spin–orbit coupling, which is left out, may narrow this gap. In our tests on 186 insulators with lead, pooled over methods from PBE and r²SCAN to hybrids and G₀W₀, it took 0.3 eV off the gap in the median, and up to 1.4."]}, "caution": "Some of these results are doubtful; see the notes after them.", "values": {"volume_Å3_per_atom": 15.02, "density_g_per_cm3": 5.95, "formation_energy_eV_per_atom": -1.652, "band_gap_eV": 1.9, "least_direct_gap_eV": 1.98, "magnetic_order": "none"}, "structure": {"cell": {"a": 6.877, "b": 7.508, "c": 8.831, "beta": 127.74}, "sites": [["Pb", "4e", 0.18, 0.142, 0.2797], ["Cr", "4e", 0.3242, 0.664, 0.2021], ["O", "4e", 0.1473, 0.6561, 0.6262], ["O", "4e", 0.199, 0.5081, 0.2498], ["O", "4e", 0.3479, 0.5995, 0.0329], ["O", "4e", 0.3923, 0.2099, 0.1094]], "relaxed_in": "revPBE+D3", "starting_structure": "a measured one from the Crystallography Open Database", "before_relaxation": {"space_group": "P2_1/c", "cell": {"a": 6.799, "b": 7.438, "c": 8.727, "beta": 127.11}, "sites": [["Pb", "4e", 0.1756, 0.1455, 0.2787], ["Cr", "4e", 0.3192, 0.6636, 0.2011], ["O", "4e", 0.1355, 0.6575, 0.6245], ["O", "4e", 0.1964, 0.5042, 0.2538], ["O", "4e", 0.3437, 0.5999, 0.0295], ["O", "4e", 0.396, 0.2141, 0.1141]]}}, "measured": ["Measured at an unlisted temperature: a = 6.799 Å, b = 7.438 Å, c = 8.727 Å and β = 127.11° (Effenberger and Pertlik, Zeitschrift für Kristallographie, 1986; COD 9015975). The relaxed volume is 2.5% larger. In the measured cell, the relaxed fractional coordinates put every atom within 0.08 Å of its measured place."], "notes_on_the_results": {"notes": ["Relaxed PbCrO₄: space group P2_1/c, 24 atoms in the primitive cell, 15.02 Å³ per atom, 5.95 g/cm³", "Neighbours: Pb has 8 O at 2.54 to 2.84 Å [1 more O at 3.22 Å]. Cr has 4 O (2 at 1.65, 1 at 1.66 and 1 at 1.67 Å) [CrO₄ tetrahedron, angles 105 to 112°]. O1 has 1 Cr at 1.66 Å and 2 Pb at 2.55 and 2.84 Å. O2 has 1 Cr at 1.65 Å and 2 Pb at 2.65 and 2.77 Å. O3 has 1 Cr at 1.67 Å and 2 Pb at 2.54 and 2.61 Å. O4 has 1 Cr at 1.65 Å and 2 Pb at 2.58 and 2.71 Å. The shortest Pb–Cr distance is 3.32 Å.", "Formation energy: −1.652 eV per atom, from fcc Pb (space group Fm-3m), antiferromagnetic bcc Cr (space group Im-3m) and O₂ molecules.", "D3's coefficients for Cr aren't steady in this crystal. As its lengths go from 85% to 102%, their change moves D3's energy by 104 meV per atom, by the program s-dftd3. In our tests of HSE06+D3, crystals in which it moved by over 8 meV per atom typically came out 2% larger in volume than in r²SCAN+rVV10, and others 3% smaller. So this cell and its energy may be false.", "Magnetism: no moments survive from a start with parallel spins.", "Band gap (revPBE+D3): 1.90 eV, indirect, from a point near k = (0.44, 0.04, −0.28) to the zone-boundary point k = (0.5, 0, 0). At their nearest, the two edges' k-points lie 0.30 Å⁻¹ apart. The least direct gap is 1.98 eV, at a point near k = (0.49, 0.02, −0.19). Spin–orbit coupling, which is left out, may narrow this gap. In our tests on 186 insulators with lead, pooled over methods from PBE and r²SCAN to hybrids and G₀W₀, it took 0.3 eV off the gap in the median, and up to 1.4. Here k is in the reciprocal axes of the conventional cell."], "on_the_method": {"caveats": ["D3's coefficients for Cr aren't steady in this crystal. As its lengths go from 85% to 102%, their change moves D3's energy by 104 meV per atom, by the program s-dftd3. In our tests of HSE06+D3, crystals in which it moved by over 8 meV per atom typically came out 2% larger in volume than in r²SCAN+rVV10, and others 3% smaller. So this cell and its energy may be false.", "D3's coefficients change steeply with this crystal's size, which may have given it a false cell, energy, modulus or magnetic order."]}}, "run_times": {"this_calculation": ["The learned potential PET-OMat, first guess at the structure, which DFT may not use (24 atoms): 9 s on 4 vCPUs (AMD EPYC).", "revPBE+D3 single point (24 atoms, 36 k-points, spin-polarised): 82 s on 4 vCPUs (Intel Xeon).", "revPBE+D3 relaxation, 2 runs (24 atoms): 28 s (120 k-points, 2 steps) and 62 s (36 k-points, 14 steps) on 16 vCPUs (Intel Xeon).", "revPBE+D3 single point with band energies (24 atoms, 36 k-points, bands at 74 k-points): 9 s on 16 vCPUs (AMD EPYC).", "revPBE+D3 single point with band energies, 2 runs (24 atoms, 36 k-points): 14 s (bands at 15 k-points) and 19 s (bands at 30 k-points) on 4 vCPUs (AMD EPYC).", "s-dftd3, D3 dispersion energies at several volumes (24 atoms): 2 s on 4 vCPUs (Intel Xeon).", "Together these used 35 vCPU-minutes."]}}